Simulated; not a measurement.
{"formula": "MgCo6AsP3", "space_group": "Amm2", "property": "orbital make-up of the electronic states", "method": {"name": "r²SCAN, with Löwdin's projections of the states", "program": "our DFT code", "known_error": "In our tests on 61 crystals, our DFT code and VASP agreed within 0.05 eV on a centre and 1 point on a share nine times in ten, but another choice of orbitals often changes a share by 10 to 60% of itself, and typically moves a centre by 0.1 eV, or by 0.3 for an early metal's d and 0.7 for a metal's p."}, "notes": ["Our DFT code projects the states on free atoms' orbitals, made orthogonal by Löwdin's method, and our own script averages over energy, so counts and shares are approximate.", "A shell's centre is the mean energy of the middle 80% of its filled states, over all its element's atoms, and its marks are the means around their 10% and 90% points. Its count includes its share of the bonds, so a formally empty shell has one too.", "Energies are from the Fermi level, and states are counted down to −12 eV, or −17 for As 4s, As 4p and P 3p. A shell may have gaps between its marks, so its centre is a mean and needn't be a level. Weight in a distant band can pull a mark far out, and the centre too.", "Densities of states are of both spins, and are converged to about 5%, except beside narrow peaks and in dips. Those at the Fermi level are averaged over about 0.1 eV, so beside a steep edge they take in its tail.", "The rest of the states lies in shells that aren't named, such as most elements' outer s, or in no orbital, as between the atoms. Most metals' empty p shells aren't projected on, so their neighbours' counts and shares take in part of that weight.", "The remaining notes are on the crystal's structure and ground state.", "r²SCAN puts the magnetic metals Cr, Fe and Co too low in energy beside many of their compounds, so one that has been made can seem unstable, most of all where that element is among its competing phases.", "r²SCAN can give a metal moments that are too large, or that the real one lacks, and can choose the wrong order."], "caution": "The crystal's structure or ground state is in some doubt; see the notes after the results.", "structure": {"cell": {"a": 3.382, "b": 6.624, "c": 11.328}, "sites": [["Mg", "2a", 0, 0, 0], ["Co", "2a", 0, 0, 0.4733], ["Co", "2b", 0.5, 0, 0.8106], ["Co", "4d", 0, 0.2067, 0.2816], ["Co", "4e", 0.5, 0.1917, 0.6071], ["As", "2b", 0.5, 0, 0.1919], ["P", "2a", 0, 0, 0.6758], ["P", "4e", 0.5, 0.2222, 0.4166]], "relaxed_in": "r²SCAN", "starting_structure": "a calculated one from the Open Quantum Materials Database"}, "values": {"filled_shells": {"Co 3d": {"electrons_per_atom": 8.0, "centre_eV": -2.24, "lower_mark_eV": -4.8, "upper_mark_eV": -0.8}, "As 4s": {"electrons_per_atom": 1.6, "centre_eV": -12.5, "lower_mark_eV": -14.2, "upper_mark_eV": -7.5}, "As 4p": {"electrons_per_atom": 3.8, "centre_eV": -5.03, "lower_mark_eV": -7.7, "upper_mark_eV": -2.0}, "P 3p": {"electrons_per_atom": 3.8, "centre_eV": -5.57, "lower_mark_eV": -7.7, "upper_mark_eV": -2.5}}, "states_at_the_fermi_level_per_eV_per_atom": 0.4, "mean_states_per_eV_per_atom_in_ranges_from_the_fermi_level": {"−1.5 to 0 eV": 1.06, "−0.3 to 0 eV": 0.37, "0 to 0.3 eV": 0.43, "0 to 1.5 eV": 0.5}, "shares_at_the_fermi_level_percent": {"Co 3d": 76, "P 3p": 12, "As 4p": 5, "As 4s": 1, "the rest": 6}, "states_at_the_fermi_level_per_eV_per_atom_of_its_element": {"Co 3d": 0.56, "As 4s": 0.029, "As 4p": 0.21, "P 3p": 0.18}}, "ground_state": {"method": "r²SCAN", "program": "our DFT code", "energy_above_hull_meV_per_atom": 49, "magnetic_order": "ferromagnetic", "kind_of_order_is_decided_in_this_method": false}, "notes_on_the_results": {"notes": ["Within 1.5 eV of the Fermi level the density of states, per eV and atom and averaged over about 0.1 eV, is highest (2.17) at −1.45 eV. It stays above half of that from −2.03 to −0.93 eV, which reaches beyond those 1.5 eV. Within 1.5 eV of the Fermi level it is lowest (0.36) at −0.20 eV.", "The remaining notes are on the crystal's structure and ground state.", "The magnetic order is undecided, since the lowest states are too close to rank with confidence."]}, "run_times": {"this_property": ["Our DFT code, r²SCAN single point with density of states (11 atoms, 396 k-points, 2,736-point k-mesh for the density of states, spin-polarised): 2.5 min on 16 vCPUs (AMD EPYC)."]}}